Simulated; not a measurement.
{"formula": "CaCO3·6H2O", "space_group": "C2/c", "property": "electric field gradients and quadrupole couplings", "method": {"name": "r²SCAN+rVV10", "program": "dft", "known_error": "In our tests on 74 crystals, 83 quadrupole couplings of various elements lay typically 10% from the measured ones, and within 25% four times in five, though small ones can be far off."}, "notes": ["The gradients are for atoms at rest. Vzz is the tensor's principal value of largest size. A coupling is the size of eQVzz/h, for the isotope's tabulated quadrupole moment Q (Stone, IAEA, INDC(NDS)-0833, 2021). A site's number counts its element's sites in the structure's order.", "Our tests had no ²H. Where water or a CH₃, NH₃ or NH₄ group turns, a measured coupling is an average, and can be far smaller.", "The remaining notes are on the crystal's structure and ground state.", "In a crystal of molecules, the gap in r²SCAN+rVV10 was typically 35 to 45% narrower than by G₀W₀ in our tests."], "caution": "Some of these results are doubtful; see the notes after them.", "structure": {"cell": {"a": 8.599, "b": 8.222, "c": 10.83, "beta": 110.64}, "sites": [["Ca", "4e", 0, 0.1496, 0.25], ["H", "8f", 0.0779, 0.1902, 0.0012], ["H", "8f", 0.1257, 0.3974, 0.6497], ["H", "8f", 0.1289, 0.4941, 0.334], ["H", "8f", 0.1567, 0.3394, 0.0945], ["H", "8f", 0.1857, 0.4075, 0.5266], ["H", "8f", 0.2149, 0.1155, 0.6419], ["C", "4e", 0, 0.8064, 0.25], ["O", "4e", 0, 0.6503, 0.25], ["O", "8f", 0.0242, 0.1135, 0.6561], ["O", "8f", 0.1242, 0.2252, 0.0939], ["O", "8f", 0.1729, 0.3852, 0.3636], ["O", "8f", 0.2097, 0.4444, 0.618]], "relaxed_in": "r²SCAN+rVV10", "starting_structure": "a measured one from the Crystallography Open Database"}, "values": {"sites": {"Ca": {"Vzz_1e21_V_per_m2": 2.39, "asymmetry": 0.1, "isotope": "43Ca", "quadrupole_coupling_size_MHz": 2.35, "highest_NQR_line_MHz": 0.504}, "H1": {"Vzz_1e21_V_per_m2": 3.26, "asymmetry": 0.13, "isotope": "2H", "quadrupole_coupling_size_MHz": 0.226, "highest_NQR_line_MHz": 0.177}, "H2": {"Vzz_1e21_V_per_m2": 3.41, "asymmetry": 0.1, "isotope": "2H", "quadrupole_coupling_size_MHz": 0.236, "highest_NQR_line_MHz": 0.182}, "H3": {"Vzz_1e21_V_per_m2": 3.39, "asymmetry": 0.1, "isotope": "2H", "quadrupole_coupling_size_MHz": 0.234, "highest_NQR_line_MHz": 0.181}, "H4": {"Vzz_1e21_V_per_m2": 3.48, "asymmetry": 0.12, "isotope": "2H", "quadrupole_coupling_size_MHz": 0.24, "highest_NQR_line_MHz": 0.188}, "H5": {"Vzz_1e21_V_per_m2": 3.19, "asymmetry": 0.09, "isotope": "2H", "quadrupole_coupling_size_MHz": 0.22, "highest_NQR_line_MHz": 0.17}, "H6": {"Vzz_1e21_V_per_m2": 3.13, "asymmetry": 0.11, "isotope": "2H", "quadrupole_coupling_size_MHz": 0.216, "highest_NQR_line_MHz": 0.168}, "C": {"Vzz_1e21_V_per_m2": 3.0, "asymmetry": 0.05}, "O1": {"Vzz_1e21_V_per_m2": 11.9, "asymmetry": 0.78, "Vzz_axis": "along b (towards a neighbouring C)", "isotope": "17O", "quadrupole_coupling_size_MHz": 7.35, "highest_NQR_line_MHz": 2.01}, "O2": {"Vzz_1e21_V_per_m2": 11.7, "asymmetry": 0.93, "Vzz_axis": "towards a neighbouring C", "isotope": "17O", "quadrupole_coupling_size_MHz": 7.27, "highest_NQR_line_MHz": 1.94}, "O3": {"Vzz_1e21_V_per_m2": -13.3, "asymmetry": 0.82, "Vzz_axis": "at 88° to the line to its nearest atom, an H", "isotope": "17O", "quadrupole_coupling_size_MHz": 8.22, "highest_NQR_line_MHz": 2.24}, "O4": {"Vzz_1e21_V_per_m2": -11.8, "asymmetry": 0.87, "Vzz_axis": "at 90° to the line to its nearest atom, an H", "isotope": "17O", "quadrupole_coupling_size_MHz": 7.32, "highest_NQR_line_MHz": 1.98}, "O5": {"Vzz_1e21_V_per_m2": -11.9, "asymmetry": 0.96, "Vzz_axis": "at 89° to the line to its nearest atom, an H", "isotope": "17O", "quadrupole_coupling_size_MHz": 7.34, "highest_NQR_line_MHz": 1.96}}}, "ground_state": {"method": "r²SCAN+rVV10", "program": "dft", "energy_above_hull_meV_per_atom": 0, "magnetic_order": "none"}, "notes_on_the_results": {"notes": ["By Löwdin's projections, O1's p orbital along the axis of Vzz holds 1.43 electrons, and the two across it 1.73 each on average; O3's p orbital along the axis of Vzz holds 1.93 electrons, and the two across it 1.58 each on average; O5's p orbital along the axis of Vzz holds 1.89 electrons, and the two across it 1.58 each on average. These counts move charge from anions to cations, so they compare only between sites with like neighbours, and to about 0.03 electron. In our tests such counts followed large changes of a gradient, but not always those of about 10%.", "Where the asymmetry is near 1, Vzz's sign and axis say little.", "The remaining notes are on the crystal's structure and ground state.", "Its volume ends 5% smaller than in the measured structure from which it began. The calculation leaves out thermal and zero-point expansion."]}, "run_times": {"this_property": ["r²SCAN+rVV10 single point with electric field gradients (46 atoms, 120 k-points): 17 s on 16 vCPUs (Intel Xeon).", "r²SCAN+rVV10 single point (46 atoms, 120 k-points): 38 s on 16 vCPUs (Intel Xeon).", "Together these used 15 vCPU-minutes."]}}